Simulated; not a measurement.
{"formula": "Rb6NbI12", "space_group": "R-3", "property": "orbital make-up of the electronic states", "method": {"name": "r²SCAN+rVV10, with Löwdin's projections of the states", "program": "our DFT code", "known_error": "In our tests on 61 crystals, our DFT code and VASP agreed within 0.05 eV on a centre and 1 point on a share nine times in ten, but another choice of orbitals often changes a share by 10 to 60% of itself, and typically moves a centre by 0.1 eV, or by 0.3 for an early metal's d and 0.7 for a metal's p."}, "notes": ["Our DFT code projects the states on free atoms' orbitals, made orthogonal by Löwdin's method, and our own script averages over energy, so counts and shares are approximate.", "A shell's centre is the mean energy of the middle 80% of its filled states, over all its element's atoms, and its marks are the means around their 10% and 90% points. Its count includes its share of the bonds, so a formally empty shell has one too.", "Energies are from the Fermi level, and states are counted down to −17 eV. A shell may have gaps between its marks, so its centre is a mean and needn't be a level. Weight in a distant band can pull a mark far out, and the centre too.", "Densities of states are of both spins, and are converged to about 5%, except beside narrow peaks and in dips. Those at the Fermi level are averaged over about 0.1 eV, so beside a steep edge they take in its tail.", "The empty d shell of Rb isn't projected on, though those of Ca, Sr and Ba are. So the other atoms' figures take in part of that weight, and can read up to about a fifth higher than they would beside one of those three.", "The rest of the states lies in shells that aren't named, such as most elements' outer s, or in no orbital, as between the atoms. Most metals' empty p shells aren't projected on, so their neighbours' counts and shares take in part of that weight.", "These states are calculated without spin–orbit coupling, which would split I 5p and Rb 4p.", "The remaining notes are on the crystal's structure and ground state.", "Without a U, r²SCAN+rVV10 can turn an insulating oxide or halide with moments into a metal.", "r²SCAN+rVV10 can give a metal moments that are too large, or that the real one lacks, and can choose the wrong order."], "values": {"filled_shells": {"Rb 4p": {"electrons_per_atom": 6.0, "centre_eV": -10.04, "lower_mark_eV": -10.2, "upper_mark_eV": -9.9}, "Nb 4d": {"electrons_per_atom": 3.8, "centre_eV": null, "lower_mark_eV": null, "upper_mark_eV": -2.4}, "I 5p": {"electrons_per_atom": 5.4, "centre_eV": -1.34, "lower_mark_eV": -3.1, "upper_mark_eV": -0.4}}, "states_at_the_fermi_level_per_eV_per_atom": 0.76, "mean_states_per_eV_per_atom_in_ranges_from_the_fermi_level": {"−1.5 to 0 eV": 1.51, "−0.3 to 0 eV": 0.86, "0 to 0.3 eV": 0.18, "0 to 1.5 eV": 0.25}, "shares_at_the_fermi_level_percent": {"I 5p": 97, "Nb 4d": 1, "the rest": 2}, "states_at_the_fermi_level_per_eV_per_atom_of_its_element": {"Nb 4d": 0.12, "I 5p": 1.17}}, "structure": {"cell": {"a": 13.819, "c": 18.662}, "sites": [["Rb", "18f", 0.0669, 0.2799, 0.6086], ["Nb", "3a", 0, 0, 0], ["I", "18f", 0.0679, 0.287, 0.4182], ["I", "18f", 0.0849, 0.8976, 0.9122]], "relaxed_in": "r²SCAN+rVV10", "starting_structure": "a calculated one from the Alexandria database"}, "ground_state": {"method": "r²SCAN+rVV10", "program": "our DFT code", "energy_above_hull_meV_per_atom": 142, "magnetic_order": "ferromagnetic"}, "notes_on_the_results": {"notes": ["Part of Nb 4d lies far down, among the s bands, which pull its lower mark down to −7.0 eV, and can pull its centre too, which comes out at −3.25 eV, so neither is given as a value.", "Within 1.5 eV of the Fermi level the density of states, per eV and atom and averaged over about 0.1 eV, is highest (2.79) at −0.65 eV. It stays above half of that from −1.13 to −0.48 eV. Within 1.5 eV of the Fermi level it is lowest (0.000) at the upper end of that range.", "The remaining notes are on the crystal's structure and ground state.", "The ground state's Fermi level lies less than 0.1 eV below a gap of about 0.6 eV, with 1 hole between them for every 19 atoms."]}, "run_times": {"this_property": ["Our DFT code, r²SCAN+rVV10 single point with density of states (19 atoms, 4×4×4 k-mesh, 7×7×7 k-mesh for the density of states, spin-polarised): 5.0 min on 16 vCPUs (Intel Xeon)."]}}